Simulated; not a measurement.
{"material": "amorphous Zr₇₈Al₂₂", "family": "amorphous metals", "design": {"base": "Zr", "second": "Al", "second_percent": 22, "third": null, "third_percent": 0, "fourth": null, "fourth_percent": 0}, "nominal_atomic_percent": {"Al": 22.0, "Zr": 78.0}, "method": "The learned potential PET-MAD-S 1.6 cooled 6 melts of about 100 atoms (starting temperature 2200 to 2600 K) at 24 to 28 K/ps, with its pressure corrected to DFT's, to 45% of their starting temperature, and then to 300 K in a few ps. r²SCAN then relaxed each glass's atoms and volume at 0 K. So fast a quench leaves more disorder than a real glass has, and the composition may really crystallise or unmix. VASP then calculated the cells in r²SCAN at one k-point, without spin. A cell counts as relaxed if no force is over 0.15 eV/Å. For the moduli, our DFT code relaxed the atoms of each cell further, to a tolerance of 0.01 eV/Å, in r²SCAN at one k-point, at VASP's volume and with spin treated as in VASP. In the cells that gave moduli, atoms moved by up to 0.65 Å, so some of the moduli are of a slightly different structure from the other values'. Our DFT code then relaxed the atoms again under each of six strains, at ±1%. A cell gives no moduli if an atom then moves by over 0.15 Å. The cells that stay elastic may be stiffer than the others. A standard error from two or three cells can be far too small. One k-point is coarse for a metal, so a finer mesh could move the moduli either way. The moduli are Voigt's averages, an upper bound. Neighbours are counted within the mean of their solid-angle shells, and their means are over the atoms. The mean bond length averages each kind of bond's median. The formation energy is from the elements' crystals and molecules, whose runs had their own cutoff and k-meshes, with no correction.", "check_against_measurements": {"summary": "Against measurements on amorphous metals, this method's mean error, and its root-mean-square error in a change, were: density 3% high and 9% (31 cases); Young's modulus 9% low and 17% (58 cases, and 2 with no value). Over amorphous materials of all sorts, they were 1% high and 2% for 50 bond lengths, and 1% high and 13% for 53 coordination numbers. No formation energy or thermal conductivity was compared. Magnetisations were compared almost only for alloys rich in Fe, Co and Ni. The spins start parallel, so a dilute alloy can keep a moment here and really be no ferromagnet, as Co₄₅Y₅₅ did, with 0.12 T. Moduli for which DFT relaxed the atoms under strain, as here, weren't compared with measurements. In those that were, a learned potential proposed how the atoms shift, which relaxes them less fully, and so gives stiffer values. So this record's method is probably further below measured moduli, on average, than that comparison shows.", "properties": {"density": {"bar": "missed, with an error in a change of 9%, against a bar of 5.5% and 80% for predicting no change", "least_change_taken_as_resolved": "10%"}, "Young's modulus": {"bar": "unchecked", "least_change_taken_as_resolved": "22%"}}}, "density_g_per_cm3": {"mean": 5.899, "standard_error": 0.004, "cells": 6}, "youngs_modulus_gpa": {"mean": 68.909, "standard_error": 1.122, "cells": 3}, "mean_coordination": {"mean": 12.23, "standard_error": 0.048, "cells": 6}, "mean_bond_length_angstrom": {"mean": 3.133, "standard_error": 0.005, "cells": 6}, "formation_energy_ev_per_atom": {"mean": -0.114, "standard_error": 0.003, "cells": 6}, "reuss_lower_bound_on_youngs_modulus_gpa": 61.935, "neighbours": {"Al": {"Al": {"number": 1.212, "median_distance_angstrom": 2.803}, "Zr": {"number": 9.818, "median_distance_angstrom": 3.006}}, "Zr": {"Al": {"number": 2.769, "median_distance_angstrom": 3.006}, "Zr": {"number": 9.799, "median_distance_angstrom": 3.216}}}, "notes_on_the_results": {"remarks": ["Cell 1 gave no elastic constants. An atom moved by over 0.15 Å under a strain of 1%, which doesn't count as elastic.", "Cell 3 gave no elastic constants. An atom moved by over 0.15 Å under a strain of 1%, which doesn't count as elastic.", "Cell 6 gave no elastic constants. An atom moved by over 0.15 Å under a strain of 1%, which doesn't count as elastic."]}, "run_times": ["tight r²SCAN relaxation in our DFT code, 6 runs (100 atoms): 22 to 66 s each on 16 vCPUs (AMD EPYC, Intel Xeon).", "r²SCAN relaxations in our DFT code at a strain of each sign, 27 runs (100 atoms): 45 to 135 s each on 16 vCPUs (AMD EPYC, Intel Xeon)."]}